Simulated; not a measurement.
{"material": "amorphous SiO₂/largely crystalline HfO₂ with an oxide layer of 75% Dy and 25% Gd", "family": "dipole layers between amorphous silica and largely crystalline hafnia", "design": {"dopant": "Gd", "codopant": "Dy", "share": 75}, "added_cations_1e14_per_cm2": {"Dy": 5.44, "Gd": 1.81}, "method": "Learned potentials made this structure. NEP89 quenched the two films, and PET-MAD relaxed them, and then, with every mass set to 25 u, melted the middle of the stack at 5000 K, held it at 3200 K for 4.5 ps, cooled it to 1400 K in 9 ps and then to 100 K, and relaxed it. r²SCAN in VASP at 420 eV (PAW, Γ point, dipole correction) then relaxed it for up to 12 steps, towards 0.12 eV/Å. Atoms tagged 0 stayed where the potentials put them, and those tagged 2 moved as one body. A threshold shift is the vacuum step of a blank, which is the same stack with a layer of HfO₂, less this stack's. The learned potential is poor for open 4f shells, so it melted Y in place of Dy, and only the DFT relaxation tells the two apart. There Dy is trivalent, with its 4f electrons held in the core, so their levels are left out of the gap. The learned potential is poor for open 4f shells, so it melted Y in place of Gd, and only the DFT relaxation tells the two apart. There Gd is trivalent, with its 4f electrons held in the core, so their levels are left out of the gap. Our DFT code has no PAW file of Eu, Gd or Yb with 4f in the core, so VASP calculated these cells. The undoped ones are our DFT code's.", "check_against_measurements": "This method missed its check: for six elements, differences between mean shifts were 0.32 V off, where 0.25 was allowed and predicting no change gives 0.44. That supports a large change's direction, and not its size. The other quantities are unchecked. Measured with Dy alone, in other stacks: about −0.25 V from a 1 nm cap, of which an unknown share reached the interface (Van Elshocht et al., Journal of Vacuum Science and Technology B 27, 209, 2009). Measured with Gd alone, in other stacks: about −0.35 V from a cap of unknown dose, though +0.11 V without the gate's silicon overlayer (Caraveo-Frescas et al., Applied Physics Letters, 2012).", "limits": "There is no silicon channel, gate metal or fixed charge, and the layer was put at the interface by hand. The potentials have no explicit long-range electrostatics. PET-MAD's energies favour large dipoles more than r²SCAN's do, so it probably exaggerates differences between layers. The slab's free faces can set its gap. The melt's height is fixed by an assumed volume for each oxide, which the added thickness mostly repeats.", "note": "This is one small glass. Its step scatters from glass to glass by 0.6 to 1.2 V, depending on the layer, so only the mean of many is a prediction. A state's shares are of its weight inside VASP's PAW spheres, and another division would give other shares.", "caution": "Some of these results are doubtful; see the notes after them.", "zero_of_the_shifts": "The blank only adds HfO₂ to HfO₂, which should shift nothing, yet its vacuum step lies 0.26 ± 0.05 V from that of the stack with no layer, for an unknown cause. So the zero of these shifts is unsure by about that much, and those from the blank were mostly more negative than the measured ones.", "threshold_shift_of_all_cells_V": {"mean": -0.451, "standard_error": 0.075, "cells": 128, "mean_from_the_stack_with_no_layer": -0.186}, "r2SCAN": {"vacuum_step_hafnia_less_silica_eV": -0.753, "slab_gap_eV": 4.497, "highest_filled_state_shares": {"O": 0.95, "Si": 0.0, "Hf": 0.05, "Gd": 0.0, "Dy": 0.0}, "lowest_empty_state_shares": {"O": 0.13, "Si": 0.0, "Hf": 0.86, "Gd": 0.0, "Dy": 0.01}, "threshold_shift_V": -0.818, "largest_force_left_eV_per_angstrom": 0.261, "dopants": {"Dy": {"effective_coordination_number": 5.52, "oxygen_bond_angstrom": 2.28, "share_of_its_oxygens_on_Si": 0.63, "share_of_its_oxygens_on_Hf": 0.43}, "Gd": {"effective_coordination_number": 6.11, "oxygen_bond_angstrom": 2.358, "share_of_its_oxygens_on_Si": 0.58, "share_of_its_oxygens_on_Hf": 0.58}}, "Si_O_Si_bridges": 39, "oxygens_on_one_Si": 18, "O_O_bonds": 0}, "structure_from_the_learned_potentials": {"cell_angstrom": [10.5, 10.5, 29.0], "elements": "O Si Si O O Si Si O O Si O O O O O O Si Si O O O O O Si O O O O O Si O O Si Si Si O O O O O Si O Si O O Si O Si O O O O O O Si Si Si O Si O Si O O O O O Si Si Si O O O O O O O Hf O O Hf Hf O Hf O Hf O O Hf O O O Hf O O Hf O Hf O O Hf O O O O Hf O O O Hf Hf O O O Hf O Hf O Hf O O O Hf O Hf O Hf O O O Hf O O Hf O O Hf O Hf O O O Hf O O Gd O Dy O Dy O O O Dy O Dy O O O O O Dy Dy O Gd", "tags": "01110110100100100000110011110000010110001101001101000110001101001101100012212112121121211212222111121122221221122221211121122112121112212211212211111111111111111111", "positions_angstrom": [[3.617, 1.126, 7.523], [1.361, 1.696, 10.985], [0.151, 4.494, 12.107], [8.405, 1.003, 10.635], [2.63, 7.328, 5.696], [8.133, 7.48, 11.975], [4.233, 10.282, 16.998], [6.095, 4.151, 5.933], [9.457, 1.559, 13.493], [1.507, 3.139, 6.319], [9.418, 0.23, 6.15], [2.278, 7.986, 10.373], [2.141, 4.634, 6.08], [0.182, 6.115, 6.142], [5.955, 2.895, 10.363], [10.441, 2.784, 5.986], [6.279, 2.517, 6.123], [1.749, 6.162, 6.472], [7.219, 9.412, 7.001], [8.988, 1.961, 8.073], [5.502, 9.353, 16.53], [0.81, 3.093, 11.629], [2.459, 2.173, 5.422], [8.832, 9.543, 7.102], [7.596, 6.61, 13.254], [5.243, 10.351, 10.656], [8.054, 6.435, 10.763], [1.278, 0.127, 14.68], [9.32, 8.074, 6.706], [2.61, 7.685, 8.792], [4.846, 8.746, 6.463], [6.202, 2.205, 7.722], [6.778, 5.261, 6.924], [0.002, 6.428, 15.772], [9.443, 6.507, 7.078], [0.353, 1.079, 9.92], [0.07, 5.654, 10.936], [1.699, 2.822, 7.914], [9.465, 6.393, 8.709], [7.808, 2.2, 5.671], [2.39, 10.378, 13.524], [7.189, 8.769, 11.523], [3.26, 8.761, 6.239], [3.079, 6.049, 11.896], [5.09, 1.649, 5.407], [9.194, 1.832, 6.448], [2.785, 1.887, 10.135], [3.682, 6.986, 10.78], [9.324, 9.931, 8.601], [8.828, 3.988, 10.047], [3.969, 6.852, 9.105], [2.619, 8.9, 7.717], [6.53, 4.688, 8.423], [1.909, 0.731, 12.171], [8.201, 5.217, 13.904], [3.077, 2.262, 8.55], [6.088, 8.315, 7.369], [6.265, 6.781, 6.879], [9.167, 5.524, 10.011], [3.971, 0.223, 13.707], [3.602, 1.123, 5.892], [7.033, 4.192, 14.214], [8.343, 5.433, 6.579], [1.749, 6.509, 8.08], [9.523, 8.222, 12.325], [9.12, 4.382, 12.731], [5.746, 3.326, 8.8], [9.328, 0.911, 9.315], [5.84, 8.906, 10.528], [5.972, 8.356, 9.002], [3.092, 10.142, 5.389], [4.138, 3.494, 8.65], [6.853, 6.179, 19.914], [0.436, 7.966, 21.587], [0.485, 9.718, 23.542], [7.277, 9.494, 14.764], [1.851, 9.716, 22.067], [7.463, 7.938, 17.785], [6.541, 1.506, 12.976], [7.1, 2.709, 22.086], [0.657, 7.885, 19.401], [5.688, 0.964, 21.597], [8.24, 2.666, 18.073], [3.977, 3.994, 16.095], [9.691, 4.46, 23.178], [1.533, 0.977, 17.491], [8.544, 9.714, 23.607], [8.345, 6.084, 18.405], [4.508, 6.047, 18.548], [8.211, 4.459, 21.799], [6.954, 0.924, 17.69], [7.1, 6.21, 22.085], [3.286, 9.714, 23.602], [8.545, 6.213, 23.607], [1.85, 2.715, 22.065], [9.372, 1.434, 19.067], [7.668, 9.687, 16.692], [4.327, 10.22, 18.627], [9.281, 5.648, 15.004], [7.103, 9.711, 22.081], [6.702, 9.816, 19.967], [4.47, 2.757, 18.87], [5.73, 2.709, 23.558], [5.684, 4.459, 21.599], [1.85, 6.216, 22.067], [2.966, 7.966, 21.783], [1.886, 7.707, 17.692], [8.214, 7.961, 21.794], [9.69, 7.962, 23.177], [5.552, 4.426, 19.331], [10.397, 9.39, 18.247], [5.685, 7.955, 21.599], [8.544, 2.709, 23.611], [9.692, 0.963, 23.176], [5.73, 6.208, 23.558], [5.735, 1.024, 19.434], [0.434, 4.465, 21.586], [10.349, 1.674, 15.231], [1.643, 9.624, 20.029], [9.46, 4.232, 18.593], [0.487, 2.715, 23.543], [2.787, 2.686, 17.109], [6.972, 4.45, 17.904], [4.433, 4.463, 23.18], [5.729, 9.712, 23.548], [0.691, 4.541, 19.501], [1.779, 6.208, 19.962], [2.968, 0.964, 21.781], [1.396, 5.621, 15.815], [4.433, 7.962, 23.18], [2.086, 4.401, 18.007], [6.893, 2.71, 19.9], [0.656, 0.787, 19.337], [2.964, 4.468, 21.783], [0.486, 6.213, 23.544], [0.952, 9.372, 16.477], [0.439, 0.969, 21.586], [4.434, 0.962, 23.178], [9.689, 6.505, 19.778], [1.434, 2.665, 19.899], [8.217, 0.962, 21.791], [2.989, 6.099, 17.139], [3.287, 2.715, 23.594], [3.287, 6.216, 23.599], [2.845, 4.62, 14.264], [0.979, 5.259, 13.229], [7.785, 2.852, 11.603], [9.893, 6.678, 17.237], [5.684, 8.021, 19.275], [0.364, 7.902, 15.143], [9.573, 10.389, 16.046], [1.579, 2.832, 15.437], [4.629, 1.532, 11.84], [4.917, 7.826, 11.376], [5.559, 2.682, 14.862], [2.494, 8.764, 13.292], [4.286, 1.32, 16.456], [3.835, 6.642, 15.361], [8.933, 2.607, 16.246], [4.172, 3.138, 13.361], [8.154, 10.421, 13.024], [1.097, 7.368, 12.424], [3.073, 9.455, 16.201], [4.522, 8.546, 14.632]]}, "structure_after_r2SCAN": {"cell_angstrom": [10.5, 10.5, 29.0], "elements": "O Si Si O O Si Si O O Si O O O O O O Si Si O O O O O Si O O O O O Si O O Si Si Si O O O O O Si O Si O O Si O Si O O O O O O Si Si Si O Si O Si O O O O O Si Si Si O O O O O O O Hf O O Hf Hf O Hf O Hf O O Hf O O O Hf O O Hf O Hf O O Hf O O O O Hf O O O Hf Hf O O O Hf O Hf O Hf O O O Hf O Hf O Hf O O O Hf O O Hf O O Hf O Hf O O O Hf O O Gd O Dy O Dy O O O Dy O Dy O O O O O Dy Dy O Gd", "tags": "01110110100100100000110011110000010110001101001101000110001101001101100012212112121121211212222111121122221221122221211121122112121112212211212211111111111111111111", "positions_angstrom": [[3.617, 1.126, 7.523], [1.376, 1.742, 10.942], [0.206, 4.554, 12.029], [8.35, 0.96, 10.599], [2.63, 7.328, 5.696], [8.116, 7.503, 11.902], [4.215, 10.187, 16.669], [6.095, 4.151, 5.933], [9.595, 1.626, 13.06], [1.507, 3.139, 6.319], [9.418, 0.23, 6.15], [2.276, 7.957, 10.373], [2.141, 4.634, 6.08], [0.182, 6.115, 6.142], [6.018, 2.905, 10.342], [10.441, 2.784, 5.986], [6.279, 2.517, 6.123], [1.749, 6.162, 6.472], [7.219, 9.412, 7.001], [8.988, 1.961, 8.073], [5.503, 9.177, 16.403], [0.958, 3.192, 11.577], [2.459, 2.173, 5.422], [8.832, 9.543, 7.102], [7.658, 6.649, 13.222], [5.184, 10.347, 10.519], [8.027, 6.411, 10.732], [1.304, 0.047, 14.349], [9.32, 8.074, 6.706], [2.61, 7.685, 8.792], [4.846, 8.746, 6.463], [6.202, 2.205, 7.722], [6.778, 5.261, 6.924], [0.09, 6.404, 15.499], [9.443, 6.507, 7.078], [0.319, 1.153, 9.915], [0.087, 5.72, 10.876], [1.699, 2.822, 7.914], [9.465, 6.393, 8.709], [7.808, 2.2, 5.671], [2.524, 10.33, 13.3], [7.154, 8.776, 11.477], [3.26, 8.761, 6.239], [3.168, 5.948, 11.846], [5.09, 1.649, 5.407], [9.194, 1.832, 6.448], [2.798, 1.896, 10.099], [3.686, 6.972, 10.775], [9.324, 9.931, 8.601], [8.905, 3.969, 10.05], [3.969, 6.852, 9.105], [2.619, 8.9, 7.717], [6.53, 4.688, 8.423], [1.968, 0.725, 12.035], [8.219, 5.213, 13.815], [3.077, 2.262, 8.55], [6.088, 8.315, 7.369], [6.265, 6.781, 6.879], [9.174, 5.518, 9.998], [4.085, 0.206, 13.486], [3.602, 1.123, 5.892], [7.04, 4.171, 13.968], [8.343, 5.433, 6.579], [1.749, 6.509, 8.08], [9.493, 8.299, 12.187], [9.19, 4.434, 12.678], [5.746, 3.326, 8.8], [9.307, 0.914, 9.313], [5.81, 8.92, 10.5], [5.972, 8.356, 9.002], [3.092, 10.142, 5.389], [4.138, 3.494, 8.65], [6.933, 6.083, 19.317], [0.485, 7.888, 20.961], [0.534, 9.64, 22.916], [7.084, 9.344, 14.455], [1.9, 9.638, 21.441], [7.581, 7.797, 17.244], [6.624, 1.447, 12.902], [7.148, 2.631, 21.46], [0.559, 7.789, 18.809], [5.737, 0.886, 20.971], [8.261, 2.625, 17.519], [4.052, 3.91, 15.795], [9.74, 4.382, 22.552], [1.469, 0.887, 16.935], [8.592, 9.636, 22.982], [8.396, 5.964, 17.855], [4.564, 6.007, 18.133], [8.26, 4.381, 21.173], [6.961, 0.934, 17.093], [7.148, 6.132, 21.459], [3.335, 9.636, 22.976], [8.594, 6.135, 22.981], [1.899, 2.637, 21.439], [9.359, 1.408, 18.525], [7.702, 9.615, 16.3], [4.244, 10.218, 18.296], [9.207, 5.607, 15.04], [7.152, 9.633, 21.455], [6.8, 9.77, 19.319], [4.51, 2.704, 18.407], [5.778, 2.631, 22.932], [5.733, 4.381, 20.973], [1.898, 6.138, 21.441], [3.014, 7.888, 21.157], [1.948, 7.788, 17.229], [8.263, 7.883, 21.168], [9.738, 7.884, 22.551], [5.591, 4.362, 18.787], [10.298, 9.402, 17.704], [5.734, 7.877, 20.973], [8.593, 2.631, 22.985], [9.74, 0.885, 22.55], [5.779, 6.13, 22.932], [5.76, 0.982, 18.878], [0.483, 4.387, 20.96], [10.451, 1.649, 14.818], [1.586, 9.532, 19.425], [9.548, 4.174, 17.863], [0.536, 2.637, 22.917], [2.833, 2.632, 16.732], [6.995, 4.367, 17.328], [4.482, 4.385, 22.554], [5.778, 9.634, 22.922], [0.688, 4.487, 18.925], [1.776, 6.177, 19.329], [3.017, 0.886, 21.155], [1.45, 5.575, 15.58], [4.482, 7.884, 22.554], [2.198, 4.344, 17.601], [6.945, 2.655, 19.316], [0.62, 0.709, 18.802], [3.013, 4.39, 21.158], [0.534, 6.135, 22.918], [1.007, 9.348, 16.055], [0.488, 0.891, 20.96], [4.483, 0.884, 22.552], [9.686, 6.281, 19.31], [1.452, 2.573, 19.269], [8.265, 0.884, 21.165], [3.011, 6.109, 16.821], [3.336, 2.637, 22.968], [3.336, 6.138, 22.973], [3.002, 4.686, 13.918], [0.976, 5.369, 13.152], [7.864, 2.836, 11.643], [10.116, 6.814, 16.995], [5.771, 7.956, 18.66], [0.413, 7.8, 14.694], [9.463, 10.298, 15.363], [1.634, 2.808, 15.054], [4.711, 1.554, 11.705], [4.892, 7.856, 11.391], [5.637, 2.625, 14.708], [2.63, 8.731, 13.036], [4.316, 1.224, 16.132], [3.921, 6.603, 15.081], [8.943, 2.51, 15.7], [4.312, 3.127, 13.152], [8.258, 10.399, 12.923], [1.026, 7.453, 12.421], [3.116, 9.415, 15.767], [4.748, 8.482, 14.259]]}, "notes_on_the_results": {"known_limit": "Where our DFT code holds a lanthanide's 4f shell in the core, it uses pslibrary's PAW files with an added f projector. That projector was set by agreement with VASP, so a repeat in VASP isn't wholly independent. "}, "run_times": ["melt and quench of 2 cells with the learned potential PET-MAD, 64 runs (164 atoms): 3,601 to 6,739 s each on 4 vCPUs (AMD EPYC).", "r²SCAN relaxation in VASP, 128 runs (164 atoms): 1,107 to 6,938 s each on 16 vCPUs (AMD EPYC, Intel Xeon).", "HSE06 single point in VASP, 4 runs (164 atoms): 1,391 to 2,169 s each on 16 vCPUs (AMD EPYC, Intel Xeon)."]}